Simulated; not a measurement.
{"material": "amorphous SiO₂/largely crystalline HfO₂ with an oxide layer of 50% Nb and 50% Zr", "family": "dipole layers between amorphous silica and largely crystalline hafnia", "design": {"dopant": "Nb", "codopant": "Zr", "share": 50}, "added_cations_1e14_per_cm2": {"Nb": 3.63, "Zr": 3.63}, "method": "Learned potentials made this structure. NEP89 quenched the two films, and PET-MAD relaxed them, and then, with every mass set to 25 u, melted the middle of the stack at 5000 K, held it at 3200 K for 4.5 ps, cooled it to 1400 K in 9 ps and then to 100 K, and relaxed it. r²SCAN in our DFT code at 500 eV (PAW, Γ point, dipole correction) then relaxed it for up to 12 steps, towards 0.12 eV/Å. Atoms tagged 0 stayed where the potentials put them, and those tagged 2 moved as one body. The undoped stacks' and crystalline oxides' values were calculated beforehand in our DFT code, with the same PAW files. A threshold shift is the vacuum step of a blank, which is the same stack with a layer of HfO₂, less this stack's.", "check_against_measurements": {"summary": "This method missed its check against measured shifts twice. At first, against the stack with no layer, only three of La, Al, Y, Mg and Sc had the right sign, where four were asked. The blank was brought in after that, and Ti, Ta, Sr and three lanthanides were tried, the last with Y standing in for them in the melt. Differences between layers were then 0.32 V off (root mean square), where 0.25 was allowed and predicting no change gives 0.44. Against the blank, ten of the 11 shifts were too negative, and two of the three measured as positive weren't reproduced. The most negative shift was about twice the largest reported for it, and for the four new elements with negative measured shifts, differences were no better than predicting none. So the check supports a large change's direction, and not its size. Most measured doses are unknown, and two values are inferred from abstracts. The other elements, and the gap, thickness and energy, are unchecked.", "properties": {"threshold shift": {"bar": "missed, with differences between layers 0.32 V off, where 0.25 was allowed and predicting no change gives 0.44, and two of three measured positive shifts not reproduced", "least_change_taken_as_resolved": "0.75 V"}}}, "limits": "There is no silicon channel, gate metal or fixed charge, and the layer was put at the interface by hand. The potentials have no explicit long-range electrostatics. PET-MAD's energies favour large dipoles more than r²SCAN's do, so it probably exaggerates differences between layers. The slab's free faces can set its gap. The melt's height is fixed by an assumed volume for each oxide, which the added thickness mostly repeats.", "zero_of_the_shifts": "The blank only adds HfO₂ to HfO₂, which should shift nothing, yet its vacuum step lies 0.26 ± 0.05 V from that of the stack with no layer, for an unknown cause. So the zero of these shifts is unsure by about that much, and those from the blank were mostly more negative than the measured ones. This layer's mean shift is negative from the blank and positive from the stack with no layer, so the calculation doesn't show which way it moves a threshold.", "cells": 126, "threshold_shift_V": {"mean": -0.132, "standard_error": 0.067}, "added_thickness_angstrom": {"mean": 2.991, "standard_error": 0.023}, "slab_gap_r2SCAN_plus_HSE06_opening_eV": {"mean": 4.399, "standard_error": 0.044}, "energy_per_cation_from_crystalline_oxide_eV": {"mean": 0.198, "standard_error": 0.03}, "single_cells_shifts_V": [0.99, -0.31, -0.71, -0.1, 0.32, -1.42, -0.17, -0.29, -0.45, -0.19, -0.46, -0.87, -1.43, 0.4, -0.28, -0.17, 1.42, 0.48, -0.63, -0.42, 0.45, -0.31, 0.4, 0.6, -0.83, 0.42, 0.07, 0.65, 0.77, -1.68, -0.36, 0.85, 0.61, 0.38, -0.33, -0.48, -0.72, 0.31, 0.4, 0.79, -0.0, -0.01, -2.25, 0.02, 0.39, 0.79, 0.11, -2.15, -0.76, 1.09, 0.65, 0.97, 0.75, 0.9, -0.69, -0.9, 0.67, -0.68, 0.25, -0.34, 0.42, -1.57, -0.62, 0.29, 0.73, 0.17, 0.12, 0.53, -1.29, 0.94, 0.05, 0.26, -0.35, -0.01, -0.78, -0.2, -0.86, -0.96, 0.5, 0.09, -0.52, -0.61, -0.07, -0.25, -2.45, -0.35, -0.3, 0.15, -1.2, -0.91, 0.7, 0.3, 0.24, 0.05, -0.46, -0.53, -0.06, -1.08, -1.71, 0.18, 0.39, 0.31, -0.11, -0.4, -0.93, -0.04, 0.16, -0.49, -0.05, -0.0, -1.02, 1.59, 0.41, -0.54, -0.48, -0.42, 0.66, 0.79, -1.04, -1.35, 1.39, -0.11, 0.38, -0.91, -0.03, 0.04], "report": "Means over 126 cells, each ± its standard error. Learned potentials melted, quenched and relaxed them, and r²SCAN relaxed their middles further.\nLeft out: 2 because the gap was under 0.2 eV.\nThreshold shift from the blank: −0.13 ± 0.07 V. Single cells scatter by 0.75 V, with quartiles of −0.54, −0.05 and +0.40 V.\nThat is a dipole of −0.05 ± 0.02 D for each added cation, counted positive where the hafnia's side is positive.\nFrom the stack with no layer, the shift would be +0.13 ± 0.07 V. The check against measurements didn't settle which zero is better. The two zeros give opposite signs here.\nFormal ionic charges on the same atoms, with no electronic screening, would give −0.24 ± 0.32 V from the blank.\nIn 4 of the cells, HSE06 at fixed atoms moves the shift by −0.01 ± 0.02 V. That isn't included.\nNo measured shift was compared for Nb.\nNo measured shift was compared for Zr.\nNb: effective coordination number 4.6, with Nb–O bonds of 1.92 Å. Of its oxygens, 22% also bind Si and 52% Hf. Its depths have a standard deviation of 1.7 Å.\nZr: effective coordination number 5.2, with Zr–O bonds of 2.07 Å. Of its oxygens, 28% also bind Si and 52% Hf. Its depths have a standard deviation of 1.8 Å.\nAgainst the stack with no layer, Si–O–Si bridges change by −1.1 ± 0.2 a cell, and oxygens on just one Si by +2.3 ± 0.4. Against the blank, whose HfO₂ itself opens about two bridges, they change by +0.9 ± 0.2 and −1.8 ± 0.4.\nThickness added to the stack with no layer: +2.99 ± 0.02 Å. The melt was held 2.93 Å taller, by an assumed 40.4 Å³ for each added cation with its oxygen, so this thickness mostly repeats an input.\nGap of the whole slab: 4.40 ± 0.04 eV, against 5.09 in the blank. It is r²SCAN's mean of 3.31 eV, plus the 1.09 eV that HSE06 adds in 4 of the cells.\nIn r²SCAN the highest filled state lies 95% on O, with 33% in the two unmelted outer layers. In r²SCAN the lowest empty state lies 57% on Nb, 33% on O, with 3% in the two unmelted outer layers. A state's shares are as our DFT code divides it among the atoms, and another division would give other shares.\nEnergy to take in a cation from Nb₂O₅ (space group 15, relaxed in r²SCAN in VASP) and ZrO₂ (space group 14, relaxed in r²SCAN in VASP): +0.20 ± 0.03 eV. It includes what the fast quench leaves in the glass.\nr²SCAN's root mean square force on the melted atoms was 0.17 eV/Å before it relaxed them. The largest force left in a cell has a median of 0.10 eV/Å, and is at most 2.73.", "run_times": ["melt and quench of 2 cells with the learned potential PET-MAD, 64 runs (170 atoms): 2,002 to 7,638 s each on 4 vCPUs (AMD EPYC, Intel Xeon).", "r²SCAN relaxation in our DFT code, 128 runs (170 atoms): 120 to 1,322 s each on 16 vCPUs (AMD EPYC, Intel Xeon).", "HSE06 single point in our DFT code, 4 runs (170 atoms): 693 to 792 s each on 16 vCPUs (AMD EPYC)."]}